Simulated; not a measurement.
{"formula": "Ca2Fe2O5", "space_group": "Pnma", "property": "vacancy", "of": {"defect": "O vacancy", "site": ["O", "4c", 0.4002, 0.25, 0.8723], "charge": 0}, "method": {"name": "r²SCAN+U (U = 2.5 eV on Fe) supercell, relaxed in a fixed cell", "program": "dft", "known_error": ""}, "notes": ["It is in an antiferromagnetic supercell of 144 atoms that repeats every 11.2 Å.", "With a U, the energy of elemental O has a shift that is fitted to measured formation enthalpies.", "In the compound the chemical potential of O is at most its element's, and wherever it is lower, the vacancy costs less by as much.", "Only the neutral defect was calculated, though in a crystal with a gap a charged one may cost less.", "An element's sites are numbered in the order in which the structure lists them.", "The remaining notes are on the crystal's structure and ground state.", "In our tests on oxides, the gap in r²SCAN with a U missed measured ones by 0.5 eV on average, and was about as often too wide as too narrow.", "r²SCAN+U can choose the wrong magnetic order, or give one to a crystal that really has none."], "caution": "Some of these results are doubtful; see the notes after them.", "values": {"formation_energy_with_its_atom_put_in_its_element_eV": 4.36, "element_as": "O₂'s fitted energy", "change_of_net_moment_muB": 0.0}, "structure": {"cell": {"a": 5.449, "b": 14.69, "c": 5.594}, "sites": [["Ca", "8d", 0.0282, 0.1083, 0.4785], ["Fe", "4a", 0, 0, 0], ["Fe", "4c", 0.054, 0.25, 0.9361], ["O", "4c", 0.4002, 0.25, 0.8723], ["O", "8d", 0.0299, 0.6406, 0.9229], ["O", "8d", 0.2285, 0.5179, 0.2714]], "relaxed_in": "r²SCAN+U (U = 2.5 eV on Fe)", "starting_structure": "a measured one from the Crystallography Open Database"}, "ground_state": {"method": "r²SCAN+U", "program": "dft", "energy_above_hull_meV_per_atom": 0, "magnetic_order": "antiferromagnetic"}, "notes_on_the_results": {"notes": ["Those differ slightly, which adds to the error of any difference between the runs, and can by itself fail a check.", "Of the sites that DFT relaxed, the cheapest is O1.", "Relaxing moves the nearest atoms: 2 Fe by 0.30 Å outwards.", "The crystal's gap in r²SCAN+U is 2.21 eV, and the vacancy leaves no level deep in it, and no free electrons or holes. Its filled levels lie in the valence band or near it, so any electrons that it frees lie that low, which doesn't rule out a deep donor.", "Taken as a simple anion's, the vacancy frees two electrons. A U can hold them on single atoms, so relaxations were started with them on chosen atoms, and with none chosen. In the lowest, they go mainly to 2 Fe at 1.9 Å from the empty site. The moment within those atoms' spheres is 3.2 μB, against 3.7 in the crystal. Every start ended in that state. Other placements may be lower.", "A learned potential (PET-OMat) gave DFT its first guesses, and looked for other minima only at other sites. Also relaxed: O3, 0.04 eV higher (its largest move is O's 0.32 Å and its highest filled level lies about 0.5 eV above the valence band); O2, 0.05 eV higher (its largest move is Fe's 0.31 Å and its highest filled level lies about 0.6 eV above the valence band)."]}, "run_times": {"this_property": ["Choice of a supercell: 1 s on 16 vCPUs (Intel Xeon).", "The learned potential PET-OMat, relaxations of a supercell with a vacancy (143 atoms, 3 defect positions): 1.7 min on 16 vCPUs (AMD EPYC).", "r²SCAN+U relaxation in a fixed cell, with its SCF unconverged (143 atoms, 4 k-points, spin-polarised): 27 min on 16 vCPUs (Intel Xeon).", "r²SCAN+U relaxation in a fixed cell (143 atoms, 4 k-points, spin-polarised, 8 steps): 1.7 h on 32 vCPUs (AMD EPYC).", "r²SCAN+U relaxation in a fixed cell (143 atoms, 4 k-points, spin-polarised, 7 steps): 94 min on 16 vCPUs (AMD EPYC).", "r²SCAN+U relaxation in a fixed cell, 8 runs (4 k-points, spin-polarised): from 1.7 min (143 atoms, 5 steps) to 13 min (143 atoms, 13 steps) on 16 vCPUs, summing to 37 min.", "r²SCAN+U single point, 5 runs (spin-polarised): from 8 s (36 atoms, 16 k-points) to 5.2 min (143 atoms, 12 k-points) on 16 vCPUs (AMD EPYC), summing to 15 min.", "Together these used 101 vCPU-hours.", "Its runs, timed or not, include those on the perfect crystal, but not any shared ones behind its element's energy."]}}